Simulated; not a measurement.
{"formula": "RbFe(HPO3)2", "space_group": "P6_3mc", "property": "orbital make-up of the electronic states", "method": {"name": "r²SCAN+U (U = 2.5 eV on Fe), with Löwdin's projections of the states", "program": "our DFT code", "known_error": "In our tests on eleven compounds of Cr to Ni, VASP's U, which acts on other orbitals than our DFT code's, gave the d states 1 to 9 points more of the valence edge, in one made the lowest empty state another band's, and moved the d states' centre up by up to 0.4 eV and the anion's p down by up to 0.6 in the five where those were compared, while another choice of orbitals often changes a share by 10 to 60% of itself."}, "notes": ["Our DFT code projects the states on free atoms' orbitals, made orthogonal by Löwdin's method, and our own script averages over energy, so counts and shares are approximate.", "A shell's centre is the mean energy of the middle 80% of its filled states, over all its element's atoms, and its marks are the means around their 10% and 90% points. Its count includes its share of the bonds, so a formally empty shell has one too.", "What a shell has below the lowest energy that is counted, as in the 2s bands of N, O and F, is left out, so its count can be short.", "Energies are from the valence-band top, and states are counted down to −12 eV, or −17 for Rb 4p. A shell may have gaps between its marks, so its centre is a mean and needn't be a level. Weight in a distant band can pull a mark far out, and the centre too.", "The U lowers the filled states of the shell that it acts on and raises the empty ones, so these figures depend on its size.", "The shares of the highest filled and the lowest empty state are means over any states that are degenerate with them. Those within 0.3 eV can differ, since a flatter band nearby can outweigh that state.", "The rest of the states lies in shells that aren't named, such as most elements' outer s, or in no orbital, as between the atoms. Most metals' empty p shells aren't projected on, so their neighbours' counts and shares take in part of that weight.", "These states are calculated without spin–orbit coupling, which would split Rb 4p.", "The remaining notes are on the crystal's structure and ground state.", "In our tests on oxides, the gap in r²SCAN with a U missed measured ones by 0.5 eV on average, and was about as often too wide as too narrow.", "r²SCAN+U can choose the wrong magnetic order, or give one to a crystal that really has none."], "values": {"filled_shells": {"Rb 4p": {"electrons_per_atom": 6.0, "centre_eV": -8.53, "lower_mark_eV": -8.7, "upper_mark_eV": -8.1}, "Fe 3d": {"electrons_per_atom": 5.6, "centre_eV": -5.92, "lower_mark_eV": -7.7, "upper_mark_eV": -2.1}, "H 1s": {"electrons_per_atom": 1.1, "centre_eV": -3.96, "lower_mark_eV": -8.6, "upper_mark_eV": -0.9}, "P 3p": {"electrons_per_atom": 1.5, "centre_eV": -5.36, "lower_mark_eV": -7.6, "upper_mark_eV": -2.7}, "O 2p": {"electrons_per_atom": 5.1, "centre_eV": -2.77, "lower_mark_eV": -6.6, "upper_mark_eV": -0.7}}, "shares_within_0.3_eV_of_the_valence_band_top_percent": {"O 2p": 99, "the rest": 1}, "shares_within_0.3_eV_of_the_conduction_band_bottom_percent": {"Fe 3d": 91, "O 2p": 7, "P 3p": 1, "the rest": 1}, "shares_of_the_highest_filled_state_percent": {"O 2p": 99}, "shares_of_the_lowest_empty_state_percent": {"Fe 3d": 93, "O 2p": 4, "P 3p": 1, "the rest": 2}}, "structure": {"cell": {"a": 5.357, "c": 12.729}, "sites": [["Rb", "2b", "1/3", "2/3", 0], ["Fe", "2b", "1/3", "2/3", 0.2948], ["H", "2a", 0, 0, 0.24], ["H", "2b", "1/3", "2/3", 0.5602], ["P", "2a", 0, 0, 0.3492], ["P", "2b", "1/3", "2/3", 0.6705], ["O", "6c", 0.1569, 0.8431, 0.3875], ["O", "6c", 0.4917, 0.5083, 0.7016]], "relaxed_in": "r²SCAN+U (U = 2.5 eV on Fe)", "starting_structure": "a calculated one from the Materials Cloud three-dimensional crystals database, as copied in the data set Massive Atomic Diversity"}, "ground_state": {"method": "r²SCAN+U", "program": "our DFT code", "energy_above_hull_meV_per_atom": 26, "magnetic_order": "antiferromagnetic"}, "notes_on_the_results": {"notes": ["The highest energy at which Rb 4p holds most of the states is −8.28 eV, with no empty range between that and the next filled states."]}, "run_times": {"this_property": ["Our DFT code, r²SCAN+U single point with density of states (48 atoms, 45 k-points, 330-point k-mesh for the density of states, spin-polarised): 4.4 min on 16 vCPUs (AMD EPYC)."]}}